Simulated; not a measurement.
{"formula": "Li3Tl3CdCl8", "space_group": "R-3m", "property": "refractive index and optical absorption", "method": {"name": "r²SCAN+rVV10 by independent particles, moved to HSE06's gap, without excitons, local fields, phonons or spin–orbit coupling", "program": "dft", "known_error": "In our tests on 54 crystals with direct gaps over 1.2 eV, it missed the refractive index measured below the gap by 3% on average, while Abbe numbers were about a quarter too high, and absorption near the edge was often only half the measured."}, "notes": ["If p, d or f levels of Tl form a band edge, spin–orbit coupling mixes them, which can brighten a weak or forbidden transition, though not one that parity forbids, and can shrink the spread between polarisations.", "The onsets share the error of HSE06's gap. In our tests on 150 semiconductors to which it gave 1 to 4 eV, HSE06 missed the measured gap by 0.3 eV on average, and was up to about 1 eV too narrow in ionic ones.", "In our tests on five halides of Tl or Pb, HSE06's gap with the coupling was 0.4 to 1.0 eV narrower than the measured one.", "Coordinates of k are in the reciprocal axes of the conventional cell.", "The remaining notes are on the crystal's structure and ground state.", "Without spin–orbit coupling, the gap in r²SCAN+rVV10 of a halide of Tl or Pb is typically about 10% too narrow.", "With spin–orbit coupling a gap in r²SCAN+rVV10 is usually too narrow, so it needn't be nearer the real one than the gap without."], "caution": "Some of these results are doubtful; see the notes after them.", "values": {"refractive_index_at_long_wavelengths": 1.95, "electronic_permittivity": 3.79, "refractive_index_at_589_nm": 2.01, "refractive_index_at_589_nm_by_polarisation": {"across c": 1.98, "along c": 2.06}, "birefringence_at_long_wavelengths": 0.071, "birefringence_at_589_nm": 0.077, "abbe_number": 22, "onset_of_direct_absorption_at_1_per_μm_eV": 4.06, "onset_above_band_gap_eV": 1.13, "onset_of_direct_absorption_at_10_per_μm_eV": 4.2, "direct_absorption_at_589_nm_per_μm": 0, "efficiency_of_an_ideal_solar_cell_0.5_μm_thick_by_direct_absorption_percent": 0.0}, "structure": {"cell": {"a": 7.584, "c": 22.002}, "sites": [["Li", "9d", 0.5, 0, 0.5], ["Tl", "9e", 0.5, 0, 0], ["Cd", "3b", 0, 0, 0.5], ["Cl", "6c", 0, 0, 0.2297], ["Cl", "18h", 0.1641, 0.8359, 0.102]], "relaxed_in": "r²SCAN+rVV10", "starting_structure": "a calculated one from the Alexandria database"}, "ground_state": {"method": "r²SCAN+rVV10", "program": "dft", "energy_above_hull_meV_per_atom": 52, "magnetic_order": "none"}, "notes_on_the_results": {"notes": ["Every transition is moved up by 0.53 eV, which makes the least direct gap 3.56 eV, as in HSE06. The band gap in HSE06 is 2.93 eV, and without phonons nothing is absorbed between the two.", "The transition across r²SCAN+rVV10's least direct gap, at the zone-boundary point k = (0, 0, 1.5), is forbidden or nearly so: its Kane energy 2|p|²/m is under 0.01 eV. The first transition at that point whose mean Kane energy is 1 eV or more lies 1.24 eV higher.", "Direct absorption that is under 1 per μm, but can still matter in a thick piece, begins at the least direct gap of 3.56 eV.", "Some polarisation reaches 1 per μm at 4.04 eV, and at 4.22 eV all of them do, a spread of 0.18 eV. By axis, it is first reached at 4.04 eV across c and 4.22 eV along c.", "Up to 11 eV, the mean ε₂, smoothed by 0.1 eV, has peaks of 3.2 at 5.3 eV, 5.2 at 6.9 eV and 3.6 at 10.2 eV.", "Sunlight (AM1.5G) offers 2.3 mA/cm² above the band gap of 2.93 eV, of which a film 500 nm thick on a mirror, with no reflection at its front, absorbs 0.0 by direct transitions. With only the radiative loss of a perfect absorber with that gap, a film's efficiency would be 0.0%. With so indirect a gap a real film also absorbs with a phonon's help, as silicon does, and could be far more efficient.", "Spin–orbit coupling, which is left out, narrows the least direct gap by 0.17 eV, and may move the onsets by as much."]}, "run_times": {"this_property": ["HSE06 single point with band energies (15 atoms, 25 k-points, bands at 3 k-points): 25 s on 16 vCPUs (Intel Xeon).", "r²SCAN+rVV10 single point with independent-particle optics (15 atoms, 4×4×4 k-mesh, 130 bands, k·p interpolation between the k-points): 72 s on 4 vCPUs (Intel Xeon).", "r²SCAN+rVV10 single point with independent-particle optics (15 atoms, 4×4×4 k-mesh, 1 k-point for the optics, 30 empty bands): 42 s on 4 vCPUs (Intel Xeon).", "Together these used 14 vCPU-minutes."]}}